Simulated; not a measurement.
{"formula": "Cr2GeC", "space_group": "P6_3/mmc", "property": "the elastic constants, and the bulk, shear and Young's moduli", "method": {"name": "small strains, starting from the crystal as relaxed in r²SCAN+D3", "program": "our DFT code", "run_in": "r²SCAN+D3", "as_run": ["Our DFT code strained the relaxed crystal, in r²SCAN+D3."], "in_general": "The cell is strained slightly along each independent direction, its atoms are relaxed, and the elastic constants are read from the stresses, in the ground state's own method and magnetic order. The moduli are Hill's means for a dense polycrystal at 0 K. They say how a perfect crystal gives at first, and nothing of when it yields or breaks. Our DFT code, VASP or ABINIT gives the forces and stresses, and our own scripts fit the constants to them. Outside our DFT code they also relax the atoms, and they correct VASP's stress for its cutoff."}, "notes": ["Our DFT code strained the relaxed crystal, in r²SCAN+D3."], "caution": "Some of these results are doubtful; see the notes after them.", "values": {"bulk_modulus_in_GPa": null, "shear_modulus_in_GPa": null, "Young's_modulus_in_GPa": null}, "structure": {"cell": {"a": 2.997, "c": 11.898}, "sites": [["Cr", "4f", "1/3", "2/3", 0.5865], ["Ge", "2c", "1/3", "2/3", 0.25], ["C", "2a", 0, 0, 0]], "relaxed_in": "r²SCAN+D3", "starting_structure": "a calculated one from the Materials Project"}, "notes_on_the_results": {"notes": ["Stiffness: no reliable result. The energy jumps in a strained cell, as it does where the electrons end in another state, so the stresses give no reliable elastic constants.", "A linear fit to the stresses all the same gives, in GPa, C₁₁ = 282, C₁₂ = 168, C₁₃ = 42.7, C₃₃ = 205, C₄₄ = 105 (atoms relaxed under strains of about 2%, x along a and y in the plane of a and b). Hill's mean of those gives a bulk modulus of 135 GPa and a shear modulus of 83.1 GPa. These numbers may be far off, and don't count as results."]}, "run_times": {"this_calculation": ["Our DFT code, r²SCAN+D3 relaxation in a fixed cell for the elastic constants, 5 runs (8 atoms, 3,174 k-points, spin-polarised): from 91 s (3 steps) to 37 min (10 steps) on 16 vCPUs, summing to 60 min.", "Our DFT code, r²SCAN+D3 relaxation in a fixed cell for the elastic constants, with its SCF unconverged, 3 runs (8 atoms, 3,174 k-points, spin-polarised): from 14 min (4 steps) to 31 min (2 steps) on 16 vCPUs (AMD EPYC), summing to 63 min.", "Together these used 33 vCPU-hours."]}}